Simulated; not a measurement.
{"formula": "BaRhSn2Ge", "space_group": "I4mm", "property": "relaxed structure and formation energy", "method": {"name": "r²SCAN", "program": "dft", "known_error": "On alloys and other crystals with few anions or none in our tests, it missed measured formation enthalpies by 0.05 eV per atom and volumes by 1.5% on average. Its competing phases and elements may have used one too. Put on one zero, their energies agreed within 0.13 meV per atom in nine of ten, but about one magnetic run in fifty ended in another state."}, "notes": ["A learned potential took the relaxation's first steps, and DFT finished it. No distortion of lower symmetry was looked for, except any that an order of spins or orbitals brings, so the crystal may be unstable against one.", "The values with spin–orbit coupling rest on a further run, with no atom moved. All the others leave it out.", "The hull is built from a list of measured and predicted phases of these elements, in the same method. Most of those were relaxed by a learned potential and then loosely by DFT, which in a few left the potential's cell as it was.", "In our tests the cohesive energies of 22 transition metals missed by 0.4 eV per atom on average, and a compound carries its elements' errors in proportion.", "The states at the Fermi level are averaged over about 0.1 eV.", "The formation energy is relative to bcc Ba, fcc Rh, grey Sn and diamond Ge.", "Our list of phases has no other structure of this formula, so none was compared.", "r²SCAN puts grey tin, the reference for Sn, about 0.1 eV per atom too far below white tin, the metal (against the real difference in Mehl et al., arXiv:2010.07168). So a metal's formation energy can be about 0.1 eV too high for each Sn atom, as our fit to measured intermetallics also finds, with a wide scatter. That changes its energy above the hull only where elemental Sn is a competing phase."], "structure": {"cell": {"a": 4.757, "c": 10.943}, "sites": [["Ba", "2a", 0, 0, 0], ["Rh", "2a", 0, 0, 0.3519], ["Sn", "4b", 0, 0.5, 0.2444], ["Ge", "2a", 0, 0, 0.5725]], "relaxed_in": "r²SCAN", "before_relaxation": {"source": "a calculated one from the Open Quantum Materials Database", "space_group": "I4mm", "cell": {"a": 4.802, "c": 10.99}, "sites": [["Ba", "2a", 0, 0, 0], ["Rh", "2a", 0, 0, 0.3557], ["Sn", "4b", 0, 0.5, 0.2466], ["Ge", "2a", 0, 0, 0.5776]]}}, "values": {"formation_energy_eV_per_atom": -0.631, "energy_above_hull_meV_per_atom": 10, "cohesive_energy_eV_per_atom": 4.21, "band_gap_eV": 0.0, "states_at_fermi_level_per_eV_per_atom": 0.44, "unenhanced_sommerfeld_coefficient_mJ_per_K2_per_mol_of_atoms": 1.05, "density_g_per_cm3": 7.38, "volume_Å3_per_atom": 24.76, "magnetic_order": "none", "formation_energy_with_spin_orbit_eV_per_atom": -0.63, "band_gap_with_spin_orbit_eV": 0.0, "states_at_fermi_level_with_spin_orbit_per_eV_per_atom": 0.44, "dimensions_of_bonding": 3, "is_polar": true, "nearest_neighbours_Å": {"Rh–Ge": 2.41, "Rh–Sn": 2.65, "Ba–Ge": 3.46}, "neighbours": {"Ba": "4 Ge at 3.46 Å, 8 Sn (4 at 3.58 and 4 at 3.67 Å) and 4 Rh at 3.73 Å", "Rh": "1 Ge at 2.41 Å, 4 Sn at 2.65 Å and 4 Ba at 3.73 Å", "Sn": "2 Rh at 2.65 Å (127° apart), 2 Ge at 3.03 Å, 4 Sn at 3.36 Å and 4 Ba (2 at 3.58 and 2 at 3.67 Å) [distorted cuboctahedron]", "Ge": "1 Rh at 2.41 Å, 4 Sn at 3.03 Å and 4 Ba at 3.46 Å"}, "lowest_mixture_of_other_formulas": [{"formula": "BaSn2", "space_group": "P-3m1", "share_of_atoms": 0.6, "formation_energy_eV_per_atom": -0.696, "structure_is_from": "the Materials Project"}, {"formula": "RhGe", "space_group": "Pnma", "share_of_atoms": 0.4, "formation_energy_eV_per_atom": -0.558, "structure_is_from": "the Materials Project"}], "energy_above_that_mixture_meV_per_atom": 10}, "notes_on_the_results": {"notes": ["No lower state came from starting with parallel or opposed spins."]}, "run_times": {"relaxation_and_ground_state": ["The learned potential PET-MAD, first guess at the structure, which DFT may not use (5 atoms): 11 s on 4 vCPUs (Intel Xeon).", "r²SCAN single point, 7 runs: from 9 s (5 atoms, 256 k-points, light settings) to 25 s (10 atoms, 128 k-points, spin-polarised, light settings) on 4 vCPUs (AMD EPYC), summing to 1.8 min.", "r²SCAN single point (10 atoms, 128 k-points, spin-polarised, light settings): 12 s on 16 vCPUs (AMD EPYC).", "r²SCAN relaxation (5 atoms, 400 k-points, 5 steps): 22 s on 4 vCPUs (AMD EPYC).", "r²SCAN single point with band energies (5 atoms, 400 k-points, bands at 153 k-points): 28 s on 4 vCPUs (AMD EPYC).", "r²SCAN single point with density of states (5 atoms, 147 k-points, 1,176-point k-mesh for the density of states): 19 s on 4 vCPUs (AMD EPYC).", "r²SCAN+SOC single point with density of states (5 atoms, 147 k-points, 1,176-point k-mesh for the density of states): 20 s on 16 vCPUs (AMD EPYC).", "Together these used 21 vCPU-minutes."]}}